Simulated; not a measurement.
{"formula": "Mg3Se2S", "space_group": "Immm", "property": "band gap", "method": {"name": "HSE06, without phonons or spin–orbit coupling, but for the values that name the coupling", "program": "dft", "known_error": "In our tests on 150 semiconductors to which it gave 1 to 4 eV, HSE06 missed the measured gap by 0.3 eV on average, and was up to about 1 eV too narrow in ionic ones."}, "notes": ["In our tests on 16 gaps under 4 eV, HSE06 with the coupling was 0.2 eV narrower than measured on average, and it can be 1 eV narrower in an ionic crystal.", "Coordinates of k are in the reciprocal axes of the conventional cell."], "structure": {"cell": {"a": 3.803, "b": 5.39, "c": 11.43}, "sites": [["Mg", "2a", 0, 0, 0], ["Mg", "4i", 0, 0, 0.3417], ["Se", "4j", 0.5, 0, 0.1672], ["S", "2d", 0.5, 0, 0.5]], "relaxed_in": "r²SCAN", "starting_structure": "a calculated one from the Alexandria database"}, "values": {"band_gap_eV": 2.89, "gap_type": "direct", "valence_top_at": "zone-boundary point k = (0, 0, 1)", "conduction_bottom_at": "zone-boundary point k = (0, 0, 1)", "least_direct_gap_eV": 2.89, "band_gap_with_spin_orbit_eV": 2.81}, "ground_state": {"method": "r²SCAN", "program": "dft", "energy_above_hull_meV_per_atom": 18, "band_gap_eV": 2.68, "magnetic_order": "none"}, "notes_on_the_results": {"notes": ["The conduction bands are as low at the zone-boundary point k = (0.5, 0, 0.5), to within 0.01 eV.", "The gap with spin–orbit coupling is HSE06's, less the 0.08 eV that the coupling takes from the gap in r²SCAN on this structure."]}, "run_times": {"this_property": ["HSE06 single point with band energies (6 atoms, 72 k-points, bands at 1 k-point): 9 s on 16 vCPUs (AMD EPYC).", "r²SCAN+SOC single point with band energies (6 atoms, 72 k-points, with a search for the band edges over many further k-points): 5 s on 16 vCPUs (AMD EPYC).", "Together these used 3.7 vCPU-minutes.", "Of these, the runs added for a study of the band edges with spin–orbit coupling (methods run: r²SCAN+SOC) used 80 vCPU-seconds.", "A calculation may also rest on runs that weren't added for it."]}}